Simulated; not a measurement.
{"formula": "Cu3Ti8S16", "space_group": "C2/m", "property": "relaxed structure and formation energy", "method": {"name": "r²SCAN", "program": "dft", "known_error": "On compounds other than oxides and halides in our tests, it missed measured formation enthalpies by 0.06 eV per atom and volumes by 1.6% on average. Its competing phases and elements may have used any of our builds. Put on one zero, their energies agreed within 0.13 meV per atom in nine of ten, but about one magnetic run in fifty ended in another state."}, "notes": ["The hull is built from a list of measured and predicted phases of these elements, in the same method. Most of those were relaxed by a learned potential and then loosely by DFT, which in a few left the potential's cell as it was.", "In our tests the cohesive energies of 22 transition metals missed by 0.4 eV per atom on average, and a compound carries its elements' errors in proportion.", "The states at the Fermi level are averaged over about 0.1 eV.", "A label such as Cu1 counts that element's sites, in the structure's order.", "The formation energy is relative to fcc Cu, ω-Ti (lower in r²SCAN than its usual form) and orthorhombic S₈.", "Our list of phases has no other structure of this formula, so none was compared."], "values": {"formation_energy_eV_per_atom": -1.353, "energy_above_hull_meV_per_atom": 39, "cohesive_energy_eV_per_atom": 4.92, "band_gap_eV": 0.0, "states_at_fermi_level_per_eV_per_atom": 0.42, "unenhanced_sommerfeld_coefficient_mJ_per_K2_per_mol_of_atoms": 0.99, "density_g_per_cm3": 3.82, "volume_Å3_per_atom": 17.5, "magnetic_order": "none", "dimensions_of_bonding": 3, "is_polar": false, "nearest_neighbours_Å": {"Cu–S": 2.4, "Ti–S": 2.41}, "neighbours": {"Cu1 and Cu2": "6 S at 2.40 to 2.55 Å and 2 Ti at 2.96 to 2.98 Å [CuS₆ octahedron, angles 86 to 97°]", "Ti1": "6 S (4 at 2.43 and 2 at 2.44 Å) [TiS₆ octahedron]", "Ti2 and Ti3": "6 S at 2.41 to 2.47 Å and 1 Cu at 2.96 to 2.98 Å [TiS₆ octahedron]", "S1, S3, S4 and S5": "3 Ti at 2.41 to 2.47 Å and 1 Cu at 2.40 to 2.47 Å", "S2": "3 Ti (1 at 2.44 and 2 at 2.47 Å) and 2 Cu at 2.55 Å"}, "shortest_distances_of_other_pairs_Å": {"Ti–Ti": 3.39, "Cu–Cu": 3.67}, "lowest_mixture_of_other_formulas": [{"formula": "CuTi2S4", "space_group": "Fd-3m", "share_of_atoms": 0.518, "formation_energy_eV_per_atom": -1.359, "structure_is_from": "the Materials Project"}, {"formula": "CuTi4S8", "space_group": "F-43m", "share_of_atoms": 0.481, "formation_energy_eV_per_atom": -1.427, "structure_is_by_analogy": true}], "energy_above_that_mixture_meV_per_atom": 39}, "structure": {"cell": {"a": 11.694, "b": 13.673, "c": 5.909, "beta": 90.24}, "sites": [["Cu", "2a", 0, 0, 0], ["Cu", "4h", 0, 0.366, 0.5], ["Ti", "4e", 0.25, 0.25, 0], ["Ti", "4i", 0.2549, 0, 0.0043], ["Ti", "8j", 0.2467, 0.1251, 0.4996], ["S", "4i", 0.1265, 0, 0.3327], ["S", "4i", 0.3743, 0, 0.6672], ["S", "8j", 0.1285, 0.1242, 0.8346], ["S", "8j", 0.1275, 0.2498, 0.3315], ["S", "8j", 0.1265, 0.3737, 0.831]], "relaxed_in": "r²SCAN", "before_relaxation": {"source": "a calculated one from the Materials Project", "space_group": "C2/m", "cell": {"a": 11.72, "b": 13.634, "c": 5.899, "beta": 90.02}, "sites": [["Cu", "2a", 0, 0, 0], ["Cu", "4h", 0, 0.3709, 0.5], ["Ti", "4e", 0.25, 0.25, 0], ["Ti", "4i", 0.2525, 0, 0.0066], ["Ti", "8j", 0.2458, 0.1256, 0.4999], ["S", "4i", 0.1245, 0, 0.3363], ["S", "4i", 0.3733, 0, 0.6687], ["S", "8j", 0.1268, 0.1252, 0.8349], ["S", "8j", 0.1265, 0.2503, 0.332], ["S", "8j", 0.1269, 0.3744, 0.8326]]}}, "notes_on_the_results": {"notes": ["DFT reaches this structure both by itself and after a learned potential has taken the relaxation's first steps. No distortion of lower symmetry was looked for, except any that an order of spins or orbitals brings, so the crystal may be unstable against one.", "Through its 6 S, Cu1 shares faces with 2 Ti, and corners with 12 Ti. Through its 6 S, Cu2 shares faces with 2 Ti, an edge with 1 Cu, and corners with 12 Ti. Through its 6 S, Ti1 shares edges with 6 Ti, and corners with 6 Cu. Through their 6 S, Ti2 and Ti3 each share a face with 1 Cu, edges with 6 Ti, and corners with 4 Cu.", "No lower state came from starting with parallel or opposed spins."]}, "run_times": {"relaxation_and_ground_state": ["The learned potential PET-MAD, first guess at the structure, which DFT may not use (27 atoms): 19 s on 4 vCPUs (AMD EPYC).", "r²SCAN single point, 15 runs: from 12 s (27 atoms, 72 k-points, light settings) to 83 s (54 atoms, 45 k-points, spin-polarised, light settings) on 16 vCPUs (Intel Xeon), summing to 7.7 min.", "r²SCAN relaxation, 2 runs (27 atoms): 13 s (30 k-points, 4 steps) and 40 s (80 k-points, 5 steps) on 16 vCPUs (Intel Xeon).", "r²SCAN single point with band energies (27 atoms, 120 k-points, bands at 131 k-points): 50 s on 16 vCPUs (Intel Xeon).", "Together these used 2.5 vCPU-hours."]}}